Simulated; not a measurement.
{"formula": "Ca4Al6O13", "space_group": "I-43m", "property": "core-level binding energy in X-ray photoemission", "of": {"line": "Al 2p3/2"}, "method": {"name": "HSE06 without the valence electrons' spin–orbit coupling, with a core electron taken out of one atom in a supercell of 46 atoms, and the valence electrons relaxed (ΔSCF)", "program": "dft", "known_error": "In our tests without moments, this calculation in HSE06 missed 25 measured lines of B to Ti by 0.45 eV on average, mostly on the low side."}, "notes": ["The hole leaves the supercell charged. The DFT code adds 0.89 eV for its periodic images, with the electrons' permittivity of 2.6 that it gives in r²SCAN.", "Counted from the valence band's top, an energy tells as much of that top as of the atom's charge, and a spectrum that is counted from the Fermi level would lie higher.", "The energies are the calculation's own, with no measured line to set their scale. In the supercell, the DFT code's search for a lower state of the electrons was off. Satellites, vibrations and surfaces are left out.", "The remaining notes are on the crystal's structure and ground state.", "The gap in r²SCAN is typically 20 to 30% too narrow, by our tests."], "caution": "The crystal's structure or ground state is in some doubt; see the notes after the results.", "values": {"binding_energy_from_the_valence_band_top_eV": 70.08, "counted_from": "the valence band's top"}, "structure": {"cell": {"a": 8.794}, "sites": [["Ca", "8c", 0.1538, 0.1538, 0.1538], ["Al", "12d", 0.25, 0.5, 0], ["O", "2a", 0, 0, 0], ["O", "24g", 0.1396, 0.1396, 0.41]], "relaxed_in": "r²SCAN", "starting_structure": "a calculated one from the Materials Project"}, "ground_state": {"method": "r²SCAN", "program": "dft", "energy_above_hull_meV_per_atom": 38, "magnetic_order": "none"}, "notes_on_the_results": {"notes": ["The same calculation in plain r²SCAN gives 72.41 eV. Part of that difference is the core's own, and alike in all of the element's crystals.", "The remaining notes are on the crystal's structure and ground state.", "Learned potentials relaxed some other structures of this formula and put them higher, and DFT didn't calculate them, so one may still be lower."]}, "run_times": {"this_property": ["HSE06 single point (23 atoms, 16 k-points): 19 s on 16 vCPUs (AMD EPYC).", "r²SCAN DFPT permittivity and Born charges with their ground state (23 atoms, 3×3×3 k-mesh): 48 s on 16 vCPUs (Intel Xeon).", "pydefect, image-charge correction: 2 s on 4 vCPUs (AMD EPYC).", "HSE06 ΔSCF core-level binding energy from a ground state and a spin-polarised core-hole run (46 atoms, 2×2×2 k-mesh): 12 min on 16 vCPUs (Intel Xeon).", "r²SCAN single point (23 atoms, 16 k-points): 4 s on 4 vCPUs (AMD EPYC).", "r²SCAN ΔSCF core-level binding energy from a ground state and a spin-polarised core-hole run (46 atoms, 2×2×2 k-mesh): 19 s on 16 vCPUs (AMD EPYC).", "Together these used 3.6 vCPU-hours."]}}